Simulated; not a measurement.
{"formula": "Ni5Ga2Al", "space_group": "I4/mmm", "property": "electric field gradients and quadrupole couplings", "method": {"name": "r²SCAN", "program": "our DFT code", "known_error": "In our tests on 74 crystals, 83 quadrupole couplings of various elements lay typically 10% from the measured ones, and within 25% four times in five, though small ones can be far off."}, "notes": ["The gradients are for atoms at rest. Vzz is the tensor's principal value of largest size. A coupling is the size of eQVzz/h, for the isotope's tabulated quadrupole moment Q (Stone, IAEA, INDC(NDS)-0833, 2021). A site's number counts its element's sites in the structure's order."], "caution": "Some of these results are doubtful; see the notes after them.", "values": {"sites": {"Ni1": {"Vzz_1e21_V_per_m2": -3.14, "asymmetry": 0.0, "isotope": "61Ni", "quadrupole_coupling_size_MHz": 12.3, "highest_NQR_line_MHz": 6.16}, "Ni2": {"Vzz_1e21_V_per_m2": -2.72, "asymmetry": 0.42, "isotope": "61Ni", "quadrupole_coupling_size_MHz": 10.6, "highest_NQR_line_MHz": 5.47}, "Ga": {"Vzz_1e21_V_per_m2": -3.42, "asymmetry": 0.0, "isotope": "69Ga", "quadrupole_coupling_size_MHz": 14.2, "highest_NQR_line_MHz": 7.08}, "Al": {"Vzz_1e21_V_per_m2": 0.21, "asymmetry": 0.0, "Vzz_axis": "along c", "isotope": "27Al", "quadrupole_coupling_size_MHz": 0.746, "highest_NQR_line_MHz": 0.224}}}, "structure": {"cell": {"a": 3.718, "c": 13.259}, "sites": [["Ni", "2a", 0, 0, 0], ["Ni", "8g", 0, 0.5, 0.1258], ["Ga", "4e", 0, 0, 0.2463], ["Al", "2b", 0, 0, 0.5]], "relaxed_in": "r²SCAN", "starting_structure": "a calculated one from the Alexandria database"}, "ground_state": {"method": "r²SCAN", "program": "our DFT code", "energy_above_hull_meV_per_atom": 58, "magnetic_order": "none"}, "notes_on_the_results": {"notes": ["By Löwdin's projections, Al's p orbital along the axis of Vzz holds 0.80 electrons, and the two across it 0.85 each on average. These counts move charge from anions to cations, so they compare only between sites with like neighbours, and to about 0.03 electron. In our tests an imbalance of under 0.2 electron followed the gradient poorly.", "The gradient at Ni1 and Ni2 is less sure than the known error says. In our repeats of gradients over 0.3 × 10²¹ V/m² that passed our other checks, our DFT code's and VASP's sizes differed by over a quarter at 17 of 48 sites of Ni and 12 of 44 of Ir, against 4% of all others.", "At Ni1, Ni2 and Ga, a coarser mesh of k-points may change the gradient by up to a quarter, or by 0.04 × 10²¹ V/m² where it is small.", "The remaining notes are on the crystal's structure and ground state.", "Another structure of this formula, one from OQMD in space group Cmmm, lies 45 meV per atom below the crystal."]}, "run_times": {"this_property": ["Our DFT code, r²SCAN single point with electric field gradients (8 atoms, 4,608 k-points): 19 s on 16 vCPUs (AMD EPYC).", "Our DFT code, r²SCAN single point with electric field gradients (8 atoms, 2,304 k-points): 20 s on 4 vCPUs (AMD EPYC).", "Our DFT code, r²SCAN single point (8 atoms, 1,125 k-points): 29 s on 4 vCPUs (Intel Xeon).", "Together these used 8.3 vCPU-minutes."]}}